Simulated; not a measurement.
{"formula": "PdAg6Au12", "space_group": "R-3", "property": "plasma frequency and Fermi velocity", "method": {"name": "r²SCAN", "program": "The DFT code and BoltzTraP2 26.3.1", "known_error": "In our tests on 28 metals, its plasma frequencies missed the measured ones by 13% in the median and were mostly too high, most of all in the magnets Fe and FeSn, at 1.7 and 2.6 times the measured."}, "notes": ["The sums over the Fermi surface are at 300 K, without spin–orbit coupling. The plasma frequency is Drude's, unscreened. All electrons are taken to have one mean free path λ, which isn't calculated. Correlations that make electrons heavier are left out."], "caution": "Some of these results are doubtful; see the notes after them.", "values": {"plasma_frequency_eV": 6.97, "rms_fermi_velocity_1e5_m_per_s": 10.9, "resistivity_times_mean_free_path_1e-16_ohm_m2": 11.5, "lowest_plasma_frequency_eV": 6.94, "highest_plasma_frequency_eV": 7.04, "resistivity_times_mean_free_path_along_best_axis_1e-16_ohm_m2": 11.2, "resistivity_times_mean_free_path_along_worst_axis_1e-16_ohm_m2": 11.6}, "structure": {"cell": {"a": 12.624, "c": 7.141}, "sites": [["Pd", "3a", 0, 0, 0], ["Ag", "18f", 0.0177, 0.1395, 0.6662], ["Au", "18f", 0.0346, 0.2802, 0.3305], ["Au", "18f", 0.0728, 0.5613, 0.6687]], "relaxed_in": "r²SCAN", "starting_structure": "a calculated one from the Alexandria database"}, "ground_state": {"method": "r²SCAN", "program": "dft", "energy_above_hull_meV_per_atom": 16, "magnetic_order": "none"}, "notes_on_the_results": {"notes": ["The plasma frequency is 6.94 eV in the ab plane and 7.04 along c, with a root mean square of 6.97. On their own k-mesh, these sums have 0.27 states per eV and atom at the Fermi level.", "The resistivity times λ is 11.6 × 10⁻¹⁶ Ω m² in the ab plane and 11.2 along c, with a harmonic mean of 11.5.", "A check of the slopes at some points suggests that the interpolation makes the plasma frequency about 4% too low."]}, "run_times": {"this_property": ["r²SCAN single point with band energies, 32 runs (19 atoms, 175 k-points): from 27 s (bands at 50 k-points) to 2.5 min (bands at 509 k-points) on 16 vCPUs (Intel Xeon), summing to 44 min.", "BoltzTraP2, band interpolation and Boltzmann transport, 5 runs (19 atoms): from 9 s (7 bands, 50 irreducible k-points) to 59 s (8 bands, 2,754 irreducible k-points) on 4 vCPUs (AMD EPYC), summing to 1.9 min.", "BoltzTraP2, band interpolation and Boltzmann transport (19 atoms, 8 bands, 8,143 irreducible k-points): 3.5 min on 32 vCPUs (Intel Xeon).", "Together these used 14 vCPU-hours."]}}